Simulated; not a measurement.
{"material": "amorphous SiO₂/largely crystalline HfO₂ with an oxide layer of Zr", "family": "dipole layers between amorphous silica and largely crystalline hafnia", "design": {"dopant": "Zr", "codopant": null, "share": 50}, "added_cations_1e14_per_cm2": {"Zr": 7.26}, "method": "Learned potentials made this structure. NEP89 quenched the two films, and PET-MAD relaxed them, and then, with every mass set to 25 u, melted the middle of the stack at 5000 K, held it at 3200 K for 4.5 ps, cooled it to 1400 K in 9 ps and then to 100 K, and relaxed it. r²SCAN at 500 eV (PAW, Γ point, dipole correction) then relaxed it for up to 12 steps, towards 0.12 eV/Å. Atoms tagged 0 stayed where the potentials put them, and those tagged 2 moved as one body. The undoped stacks' and crystalline oxides' values were calculated beforehand in the DFT code, with the same PAW files. A threshold shift is the vacuum step of a blank, which is the same stack with a layer of HfO₂, less this stack's.", "check_against_measurements": "This method missed its check: for six elements, differences between mean shifts were 0.32 V off, where 0.25 was allowed and predicting no change gives 0.44. That supports a large change's direction, and not its size. The other quantities are unchecked. No measured shift was compared for Zr.", "limits": "There is no silicon channel, gate metal or fixed charge, and the layer was put at the interface by hand. The potentials have no explicit long-range electrostatics. PET-MAD's energies favour large dipoles more than r²SCAN's do, so it probably exaggerates differences between layers. The slab's free faces can set its gap. The melt's height is fixed by an assumed volume for each oxide, which the added thickness mostly repeats.", "note": "This is one small glass. Its step scatters from glass to glass by 0.6 to 1.2 V, depending on the layer, so only the mean of many is a prediction. A state's shares are as the DFT code divides it among the atoms, and another division would give other shares.", "zero_of_the_shifts": "The blank only adds HfO₂ to HfO₂, which should shift nothing, yet its vacuum step lies 0.26 ± 0.05 V from that of the stack with no layer, for an unknown cause. So the zero of these shifts is unsure by about that much, and those from the blank were mostly more negative than the measured ones. This layer's mean shift is negative from the blank and positive from the stack with no layer, so the calculation doesn't show which way it moves a threshold.", "threshold_shift_of_all_cells_V": {"mean": -0.075, "standard_error": 0.065, "cells": 125, "mean_from_the_stack_with_no_layer": 0.199}, "r2SCAN": {"vacuum_step_hafnia_less_silica_eV": -1.388, "slab_gap_eV": 4.414, "highest_filled_state_shares": {"Si": 0.02, "O": 0.96, "Hf": 0.01, "Zr": 0.01}, "lowest_empty_state_shares": {"Si": 0.0, "O": 0.38, "Hf": 0.41, "Zr": 0.21}, "threshold_shift_V": -0.092, "largest_force_left_eV_per_angstrom": 0.099, "dopants": {"Zr": {"effective_coordination_number": 4.77, "oxygen_bond_angstrom": 2.045, "share_of_its_oxygens_on_Si": 0.36, "share_of_its_oxygens_on_Hf": 0.43}}, "Si_O_Si_bridges": 43, "oxygens_on_one_Si": 10, "O_O_bonds": 0}, "structure_from_the_learned_potentials": {"cell_angstrom": [10.5, 10.5, 29.0], "elements": "Si O Si O O O O O O Si O O Si O O O Si O O O Si O O O Si O O O O O Si O Si Si Si Si Si Si O O O O O Si Si O O O Si O O Si O Si Si O O Si O Si O O O O Si O O O O O Si O O Hf O O O O O O O O Hf Hf O Hf O O Hf O O O O O O O O O Hf Hf Hf Hf Hf Hf Hf O Hf O O O O O Hf Hf Hf Hf O O O Hf O O O Hf O O O Hf O O O O O Hf Hf O O O O Hf O Hf O O Zr O O Zr Zr O Zr O O O O O O Zr Zr O O O O O Zr Zr O O", "tags": "001010011000010001111111000001010000111000110110110101100110010001101110211221221112112121212112221212111221111211212211222211222212122112121221111111111111111111111111", "positions_angstrom": [[4.132, 8.754, 5.828], [2.688, 8.373, 5.126], [10.224, 1.376, 13.951], [7.721, 10.191, 6.19], [8.362, 8.368, 12.589], [3.812, 10.216, 6.436], [1.936, 1.716, 5.947], [3.849, 3.206, 9.921], [2.927, 2.677, 12.756], [5.612, 3.394, 6.54], [0.353, 2.418, 8.036], [10.269, 0.332, 6.543], [8.254, 7.881, 8.364], [9.464, 2.857, 10.204], [8.756, 3.938, 7.799], [3.432, 5.638, 8.246], [9.342, 2.672, 8.63], [1.48, 2.032, 10.297], [2.24, 6.096, 11.936], [6.404, 3.076, 10.696], [3.154, 7.476, 11.65], [5.492, 5.38, 9.96], [8.881, 0.523, 14.267], [1.253, 6.087, 9.591], [0.407, 1.832, 6.498], [3.043, 1.366, 8.216], [9.001, 9.326, 8.346], [4.945, 4.82, 6.117], [0.233, 7.231, 5.448], [9.954, 6.511, 11.514], [9.237, 6.753, 5.886], [3.144, 7.795, 10.035], [8.638, 3.799, 6.172], [2.546, 6.866, 8.871], [3.883, 5.871, 6.692], [1.753, 7.31, 5.974], [0.824, 5.734, 11.109], [6.166, 3.139, 12.316], [3.615, 0.827, 11.012], [9.83, 2.774, 5.671], [2.514, 5.866, 5.796], [5.71, 3.415, 8.144], [0.675, 4.199, 11.584], [0.701, 3.424, 15.878], [7.04, 8.724, 5.97], [5.152, 4.575, 12.372], [8.039, 3.181, 18.319], [8.46, 1.379, 8.152], [5.346, 3.765, 9.656], [10.346, 1.744, 12.37], [4.424, 7.41, 6.716], [8.455, 7.188, 11.503], [5.634, 8.903, 5.166], [5.679, 5.883, 11.49], [0.284, 2.678, 11.155], [9.16, 6.843, 7.509], [8.917, 5.226, 5.459], [3.004, 1.808, 9.825], [8.089, 7.493, 9.924], [3.354, 1.25, 6.648], [6.888, 8.104, 7.492], [2.232, 3.553, 15.276], [7.098, 3.296, 5.875], [4.581, 2.198, 6.136], [8.854, 0.055, 7.302], [5.386, 1.808, 12.741], [3.64, 0.282, 13.848], [1.863, 7.658, 7.593], [7.223, 6.144, 11.924], [4.708, 7.094, 11.93], [3.82, 1.332, 12.6], [8.114, 7.74, 5.224], [9.239, 1.519, 23.819], [6.771, 1.53, 18.189], [8.177, 5.052, 20.201], [6.43, 1.517, 23.87], [9.24, 5.022, 23.817], [2.96, 7.088, 18.198], [1.5, 3.268, 22.058], [3.995, 8.518, 23.82], [2.955, 8.486, 20.305], [2.976, 6.314, 14.553], [1.599, 8.597, 18.764], [0.034, 10.266, 23.446], [8.186, 1.494, 20.264], [4.138, 3.321, 19.792], [3.99, 1.524, 23.815], [5.709, 6.851, 17.965], [7.867, 1.519, 22.347], [0.454, 8.109, 15.188], [4.031, 6.767, 21.861], [0.159, 8.499, 20.148], [9.246, 8.52, 23.82], [5.432, 5.097, 19.951], [5.408, 3.37, 18.208], [3.987, 5.022, 23.821], [6.429, 5.017, 23.871], [4.025, 3.275, 21.861], [6.861, 5.007, 18.426], [5.284, 6.768, 23.446], [7.06, 8.504, 18.236], [2.619, 5.02, 22.344], [9.423, 3.214, 19.778], [9.569, 6.701, 19.734], [4.383, 6.834, 19.721], [6.75, 3.269, 22.057], [0.037, 6.768, 23.442], [6.202, 9.78, 14.696], [0.461, 4.946, 16.504], [8.063, 10.409, 18.254], [0.443, 6.998, 18.07], [9.276, 3.267, 21.863], [1.848, 5.273, 18.197], [1.766, 1.343, 18.297], [7.867, 5.019, 22.346], [4.371, 10.203, 19.751], [9.279, 10.267, 21.862], [1.18, 5.019, 23.868], [0.433, 10.165, 18.188], [9.501, 10.351, 19.704], [1.18, 1.518, 23.874], [6.436, 8.52, 23.872], [6.753, 10.268, 22.054], [5.279, 3.269, 23.444], [5.795, 6.705, 14.873], [5.532, 8.536, 19.87], [6.755, 6.77, 22.06], [5.287, 10.267, 23.445], [1.503, 10.269, 22.058], [4.03, 10.265, 21.863], [8.172, 8.444, 19.996], [9.28, 6.77, 21.86], [4.768, 3.996, 14.751], [2.622, 8.52, 22.346], [2.616, 1.519, 22.347], [2.93, 1.518, 20.178], [2.887, 5.131, 20.1], [1.506, 6.77, 22.052], [8.232, 8.42, 16.288], [0.03, 3.267, 23.446], [0.193, 1.645, 19.713], [7.872, 8.519, 22.347], [1.187, 8.517, 23.869], [0.177, 4.855, 19.477], [9.735, 6.905, 16.2], [6.851, 4.637, 16.478], [2.688, 3.286, 18.333], [4.203, 6.837, 15.998], [8.007, 9.27, 14.412], [5.863, 1.713, 16.358], [3.176, 4.469, 13.685], [2.94, 10.11, 18.378], [5.592, 9.962, 17.722], [8.766, 5.99, 14.793], [3.461, 8.834, 15.782], [10.256, 2.843, 14.695], [3.596, 5.129, 16.991], [4.186, 3.179, 16.501], [1.984, 9.207, 14.371], [0.549, 2.408, 17.109], [5.45, 1.418, 19.71], [0.947, 0.381, 14.345], [7.336, 3.546, 13.295], [2.496, 8.607, 12.54], [6.984, 5.096, 14.636], [4.735, 0.053, 15.805], [8.337, 6.585, 18.103], [3.256, 1.376, 16.608]]}, "structure_after_r2SCAN": {"cell_angstrom": [10.5, 10.5, 29.0], "elements": "Si O Si O O O O O O Si O O Si O O O Si O O O Si O O O Si O O O O O Si O Si Si Si Si Si Si O O O O O Si Si O O O Si O O Si O Si Si O O Si O Si O O O O Si O O O O O Si O O Hf O O O O O O O O Hf Hf O Hf O O Hf O O O O O O O O O Hf Hf Hf Hf Hf Hf Hf O Hf O O O O O Hf Hf Hf Hf O O O Hf O O O Hf O O O Hf O O O O O Hf Hf O O O O Hf O Hf O O Zr O O Zr Zr O Zr O O O O O O Zr Zr O O O O O Zr Zr O O", "tags": "001010011000010001111111000001010000111000110110110101100110010001101110211221221112112121212112221212111221111211212211222211222212122112121221111111111111111111111111", "positions_angstrom": [[4.132, 8.754, 5.828], [2.688, 8.373, 5.126], [10.427, 1.389, 13.972], [7.721, 10.191, 6.19], [8.497, 8.489, 12.41], [3.812, 10.216, 6.436], [1.936, 1.716, 5.947], [3.89, 3.269, 9.92], [3.128, 2.704, 12.731], [5.612, 3.394, 6.54], [0.353, 2.418, 8.036], [10.269, 0.332, 6.543], [8.254, 7.881, 8.364], [9.512, 2.855, 10.206], [8.756, 3.938, 7.799], [3.432, 5.638, 8.246], [9.342, 2.672, 8.63], [1.549, 2.053, 10.307], [2.325, 6.125, 11.91], [6.511, 3.107, 10.594], [3.245, 7.493, 11.593], [5.608, 5.433, 9.889], [9.102, 0.51, 14.273], [1.278, 6.086, 9.587], [0.407, 1.832, 6.498], [3.043, 1.366, 8.216], [9.001, 9.326, 8.346], [4.945, 4.82, 6.117], [0.233, 7.231, 5.448], [10.031, 6.536, 11.48], [9.237, 6.753, 5.886], [3.199, 7.804, 9.987], [8.638, 3.799, 6.172], [2.546, 6.866, 8.871], [3.883, 5.871, 6.692], [1.753, 7.31, 5.974], [0.896, 5.748, 11.113], [6.349, 3.186, 12.218], [3.754, 0.874, 10.955], [9.83, 2.774, 5.671], [2.514, 5.866, 5.796], [5.71, 3.415, 8.144], [0.74, 4.22, 11.574], [0.988, 3.517, 15.87], [7.04, 8.724, 5.97], [5.299, 4.593, 12.249], [8.661, 3.254, 18.04], [8.46, 1.379, 8.152], [5.393, 3.812, 9.637], [10.449, 1.816, 12.407], [4.424, 7.41, 6.716], [8.556, 7.224, 11.443], [5.634, 8.903, 5.166], [5.794, 5.935, 11.416], [0.344, 2.703, 11.146], [9.16, 6.843, 7.509], [8.917, 5.226, 5.459], [3.069, 1.85, 9.81], [8.094, 7.458, 9.898], [3.354, 1.25, 6.648], [6.888, 8.104, 7.492], [2.495, 3.649, 15.226], [7.098, 3.296, 5.875], [4.581, 2.198, 6.136], [8.854, 0.055, 7.302], [5.586, 1.858, 12.669], [3.889, 0.278, 13.739], [1.863, 7.658, 7.593], [7.325, 6.196, 11.926], [4.809, 7.128, 11.852], [4.022, 1.366, 12.532], [8.114, 7.74, 5.224], [9.953, 1.609, 23.544], [7.398, 1.639, 17.902], [8.863, 5.111, 19.912], [7.144, 1.607, 23.594], [9.954, 5.111, 23.541], [3.605, 7.177, 17.945], [2.214, 3.358, 21.782], [4.709, 8.608, 23.545], [3.621, 8.597, 20.006], [3.397, 6.389, 14.391], [2.242, 8.701, 18.46], [0.748, 10.356, 23.17], [8.859, 1.595, 19.972], [4.849, 3.418, 19.53], [4.704, 1.614, 23.54], [6.329, 6.906, 17.742], [8.582, 1.609, 22.071], [0.895, 8.172, 15.14], [4.745, 6.857, 21.585], [0.847, 8.605, 19.872], [9.96, 8.61, 23.544], [6.102, 5.169, 19.722], [6.047, 3.525, 17.896], [4.701, 5.112, 23.545], [7.143, 5.107, 23.595], [4.739, 3.365, 21.585], [7.523, 5.09, 18.179], [5.998, 6.858, 23.17], [7.665, 8.582, 18.026], [3.333, 5.109, 22.069], [10.14, 3.261, 19.434], [10.25, 6.79, 19.486], [5.047, 6.914, 19.462], [7.464, 3.358, 21.781], [0.751, 6.858, 23.166], [6.401, 9.793, 14.568], [0.726, 5.072, 16.314], [8.651, 10.494, 18.002], [1.092, 7.072, 17.843], [9.99, 3.357, 21.587], [2.456, 5.374, 18.006], [2.372, 1.452, 18.174], [8.581, 5.109, 22.07], [5.036, 10.275, 19.489], [9.993, 10.357, 21.586], [1.895, 5.109, 23.592], [1.059, 10.291, 17.918], [10.132, 10.42, 19.446], [1.894, 1.607, 23.598], [7.15, 8.61, 23.596], [7.468, 10.357, 21.778], [5.994, 3.359, 23.168], [6.256, 6.819, 14.665], [6.201, 8.606, 19.672], [7.469, 6.86, 21.784], [6.001, 10.357, 23.169], [2.217, 10.359, 21.782], [4.744, 10.355, 21.587], [8.855, 8.546, 19.755], [9.994, 6.86, 21.584], [5.098, 4.066, 14.591], [3.336, 8.61, 22.07], [3.33, 1.609, 22.071], [3.609, 1.587, 19.924], [3.558, 5.244, 19.819], [2.22, 6.86, 21.776], [8.598, 8.452, 16.101], [0.744, 3.357, 23.171], [0.876, 1.652, 19.63], [8.586, 8.609, 22.072], [1.901, 8.607, 23.593], [0.858, 4.958, 19.304], [10.152, 6.916, 15.98], [7.6, 4.812, 16.199], [3.341, 3.352, 18.137], [4.653, 6.921, 15.797], [8.197, 9.259, 14.271], [6.26, 1.736, 16.19], [3.426, 4.507, 13.611], [3.598, 10.24, 18.101], [6.148, 9.988, 17.543], [9.213, 6.273, 14.375], [3.791, 8.867, 15.691], [10.476, 2.794, 14.832], [4.112, 5.198, 16.759], [4.662, 3.221, 16.316], [2.312, 9.328, 14.275], [0.951, 2.738, 17.302], [6.094, 1.538, 19.417], [1.195, 0.447, 14.302], [7.587, 3.615, 13.102], [2.606, 8.667, 12.429], [7.488, 5.265, 14.356], [5.058, 0.063, 15.793], [8.973, 6.696, 17.888], [3.604, 1.489, 16.336]]}, "run_times": ["melt and quench of 2 cells with the learned potential PET-MAD, 64 runs (168 atoms): 2,068 to 5,684 s each on 4 vCPUs (AMD EPYC, Intel Xeon).", "r²SCAN relaxation, 127 runs (168 atoms): 86 to 1,013 s each on 16 vCPUs (AMD EPYC, Intel Xeon).", "HSE06 single point, 4 runs (168 atoms): 453 to 601 s each on 16 vCPUs (AMD EPYC)."]}